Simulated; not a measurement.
{"formula": "BaIr4In2Sn4", "space_group": "I-42m", "property": "Bader charges", "method": {"name": "r²SCAN, with Bader's analysis of the density", "program": "our DFT code", "known_error": "In our tests on over 100 crystals, our DFT code's and VASP's mean charges of an element differed by 0.01 e in the median, and by about 0.3 e at most, in perchlorates, where our DFT code's match a calculation with all the electrons."}, "notes": ["A Bader charge is not an oxidation state: in a salt it's usually smaller, and in an alloy it also counts how the atoms share the space.", "Our own script averages the atoms' charges, and gives any maximum of the density on a bond between two like atoms of a non-metal or metalloid to those atoms.", "The values leave out spin–orbit coupling.", "The remaining notes are on the crystal's structure and ground state.", "In an intermetallic compound, boride, carbide or silicide of a transition metal, the gap in r²SCAN can be too wide as well as too narrow.", "With spin–orbit coupling a gap in r²SCAN is usually too narrow, so it needn't be nearer the real one than the gap without."], "values": {"mean_charges_e": {"Ba": 1.23, "Ir": -1.14, "In": 0.58, "Sn": 0.55}, "mean_basin_volumes_Å3": {"Ba": 24.6, "Ir": 23.2, "In": 20.4, "Sn": 21.6}}, "structure": {"cell": {"a": 7.13, "c": 9.623}, "sites": [["Ba", "2a", 0, 0, 0], ["Ir", "8i", 0.1635, 0.1635, 0.4125], ["In", "4c", 0, 0.5, 0], ["Sn", "8i", 0.1822, 0.1822, 0.698]], "relaxed_in": "r²SCAN", "starting_structure": "a calculated one, made by putting other elements into a structure from the Materials Project or the Crystallography Open Database and relaxing it with the learned potential PET-OMat"}, "ground_state": {"method": "r²SCAN", "program": "our DFT code", "energy_above_hull_meV_per_atom": 0, "magnetic_order": "none"}, "notes_on_the_results": {"notes": ["The remaining notes are on the crystal's structure and ground state.", "Spin–orbit coupling takes the ground state's density of states at the Fermi level from 0.00 to 0.03 per eV per atom."]}, "run_times": {"this_property": ["Our DFT code, r²SCAN single point with Bader charges (11 atoms, 192 k-points): 36 s on 4 vCPUs (AMD EPYC)."]}}